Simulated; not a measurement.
{"formula": "Cs3La2PaS6", "space_group": "C2/m", "property": "altermagnetism and spin splitting", "method": {"name": "r²SCAN+rVV10", "program": "dft", "known_error": "Its classing of a given order agreed with a second analysis for all 137 antiferromagnets in our tests, so it is as sure as the calculated order and structure."}, "notes": ["These values belong to the calculated collinear order, which may well not be the real one, and another order would have others.", "The values leave out spin–orbit coupling.", "The remaining notes are on the crystal's structure and ground state.", "Few compounds of Pa have been made, so a missing competing phase is likelier than usual.", "A partly filled 5f shell has several states in r²SCAN, and a calculation can end in one that is up to 0.1 eV per atom above the lowest, with another gap and another ranking of the magnetic orders.", "The moments on protactinium are the spins alone, without the orbital moment, which opposes the spin and is usually as large or larger. The real moments on protactinium, and their order, may be quite different, or they may vanish.", "r²SCAN+rVV10 can give a metal moments that are too large, or that the real one lacks, and can choose the wrong order."], "caution": "The crystal's structure or ground state is in some doubt; see the notes after the results.", "structure": {"cell": {"a": 7.329, "b": 12.687, "c": 8.398, "beta": 106.89}, "sites": [["Cs", "2a", 0, 0, 0], ["Cs", "4g", 0, 0.33, 0], ["La", "4h", 0, 0.1666, 0.5], ["Pa", "2d", 0, 0.5, 0.5], ["S", "4i", 0.2446, 0, 0.6897], ["S", "8j", 0.2225, 0.3406, 0.6884]], "relaxed_in": "r²SCAN+rVV10", "starting_structure": "a calculated one from the Alexandria database"}, "values": {"is_altermagnet": false, "largest_spin_moment_within_a_sphere_μB": 1.0}, "ground_state": {"method": "r²SCAN+rVV10", "program": "dft", "energy_above_hull_meV_per_atom": 22, "magnetic_order": "antiferromagnetic"}, "notes_on_the_results": {"notes": ["In the calculated order, spins are parallel out to 7.33 Å, and opposed in all of the Pa–Pa pairs at 8.40 Å and in all at 9.41 Å. The real crystal's pattern can be another.", "It isn't an altermagnet, since a translation takes one spin's atoms to the other's, which makes the two spins' bands the same at every k-point. None of the orders that were searched is one.", "The remaining notes are on the crystal's structure and ground state.", "The ground state's Fermi level lies about 0.4 eV above a gap of about 0.3 eV, with 2 electrons between them for every 24 atoms. r²SCAN puts the filled 5f levels of protactinium too high and the empty ones too low, which can close a gap."]}}